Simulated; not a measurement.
{"series": "On the fivefold site of the (01-12) face of a trifluoride of corner-sharing octahedra, AlCl₂(CH₃) hands one Cl to a metal atom, and leaves with one of the surface's halogen atoms", "what_changes": "the compound", "about": "These values are gathered from the members' own records, and the series may have further members that aren't given here. A pair of members is compared in the methods that have both. The methods disagree on it if two put it in opposite orders, each by more than any stated margin, and it's otherwise too close to tell if one is within that margin. Signs are counted likewise. A percentage is null where the mean size is within the margin. Agreement between methods doesn't show that they're right.", "quantities": [{"quantity": "the largest rise on the whole way from the reactants to the products, any desorption included, in eV", "methods_and_checks": ["A model of a step in thermal atomic layer etching. Materials and reagents are varied systematically, so this pair needn't be a known or workable etch. A star marks what is bound to the surface. Each gas is the one written molecule, though some would condense or form dimers, as those of Al and Ga do strongly. Plane-wave PAW DFT on slabs in the DFT code, with no zero-point terms. A learned potential proposed the structures, r²SCAN+rVV10 converged them, and any other method is a single point on those. This sort missed our check against the temperatures at which chlorosilanes begin to exchange Cl for F on fluoride powders, which tests only an order. Over 14 cases, the path's highest point over the free reagent in r²SCAN+rVV10 put 16 of 22 like pairs (73%) in the measured order, where the mark was 75% and chance gives 50%. No other reagent or sort of surface was tested. Si(CH₃)₄, which doesn't react, lay above SiCl₄ on 5 of the 5 fluorides that have both values, where the mark was 5 of 6. No single step's measured barrier was found. RPBE has no dispersion term, so can put a state that dispersion binds, as it does a large adsorbed molecule, far too high. The methods' agreement is therefore also counted without it. A search with twice the effort and another seed led DFT to a highest saddle or a product over 0.1 eV lower in 8 of 28 repeated cases (by up to 1.19 eV), and to another sort of outcome in 3. On bare oxides alone, it found a lower one in 4 of 7. "], "members": [{"member": "AlF₃", "note": "F* + AlCl₂(CH₃) → Cl* + AlFCl(CH₃). Al goes to a terminal F that isn't bonded to that Al atom. Once the gas had left, the ligand moved to another atom. The path was followed only to where the leaving halogen is still bonded to the surface, so a saddle may follow, and the rise may be larger. No saddle was found on its path. Its own record lists a doubt.", "r²SCAN+rVV10": 3.03, "HSE06-D3(BJ)": 2.81, "rev-vdW-DF2": 2.52, "RPBE": 1.31, "ωB97M-V": 2.91}, {"member": "GaF₃", "note": "F* + AlCl₂(CH₃) → Cl* + AlFCl(CH₃). Al goes to a terminal F that isn't bonded to that Ga atom. The Al–F bond is already made at the path's start, and its forming may have a barrier. In r²SCAN+rVV10 this path's own products lie 0.9 eV above the saddle. In r²SCAN+rVV10 another proposed path, which the kept run didn't follow, has a saddle 0.2 eV lower. Once the gas had left, the ligand moved to another atom. In r²SCAN+rVV10 it is the leaving molecule's desorption (with any later settling of the surface), after the exchange, from the most strongly bound state that a separate search found, into which no path was calculated. Along the path alone it's 2.05 eV. Its own record lists a doubt. ", "r²SCAN+rVV10": 2.65, "HSE06-D3(BJ)": 2.45, "rev-vdW-DF2": 2.18, "RPBE": 1.33, "ωB97M-V": 2.54}], "agreement": {"margin": 0.03, "all methods but RPBE": {"on_each_member's_sign": {"agree": 2, "disagree": 0}, "on_each_pair's_order": {"agree": 1, "disagree": 0}}, "all methods": {"on_each_member's_sign": {"agree": 2, "disagree": 0}, "on_each_pair's_order": {"agree": 0, "disagree": 0, "too_close_to_tell": 1}}, "HSE06-D3(BJ) against r²SCAN+rVV10": {"on_each_member's_sign": {"agree": 2, "disagree": 0}, "on_each_pair's_order": {"agree": 1, "disagree": 0}, "mean_difference": -0.21, "mean_absolute_difference_as_percent_of_the_mean_size": 7.4, "mean_absolute_difference_in_changes_between_members_as_percent_of_their_mean_size": 5.3}, "rev-vdW-DF2 against r²SCAN+rVV10": {"on_each_member's_sign": {"agree": 2, "disagree": 0}, "on_each_pair's_order": {"agree": 1, "disagree": 0}, "mean_difference": -0.49, "mean_absolute_difference_as_percent_of_the_mean_size": 17.3, "mean_absolute_difference_in_changes_between_members_as_percent_of_their_mean_size": 10.5}, "ωB97M-V against r²SCAN+rVV10": {"on_each_member's_sign": {"agree": 2, "disagree": 0}, "on_each_pair's_order": {"agree": 1, "disagree": 0}, "mean_difference": -0.115, "mean_absolute_difference_as_percent_of_the_mean_size": 4.0, "mean_absolute_difference_in_changes_between_members_as_percent_of_their_mean_size": 2.6}, "RPBE against r²SCAN+rVV10": {"on_each_member's_sign": {"agree": 2, "disagree": 0}, "on_each_pair's_order": {"agree": 0, "disagree": 0, "too_close_to_tell": 1}, "mean_difference": -1.52, "mean_absolute_difference_as_percent_of_the_mean_size": 53.5, "mean_absolute_difference_in_changes_between_members_as_percent_of_their_mean_size": 105.3}}}, {"quantity": "the reaction energy, in eV", "methods_and_checks": ["A model of a step in thermal atomic layer etching. Materials and reagents are varied systematically, so this pair needn't be a known or workable etch. A star marks what is bound to the surface. Each gas is the one written molecule, though some would condense or form dimers, as those of Al and Ga do strongly. Plane-wave PAW DFT on slabs in the DFT code, with no zero-point terms. A learned potential proposed the structures, r²SCAN+rVV10 converged them, and any other method is a single point on those. This sort missed our check against the temperatures at which chlorosilanes begin to exchange Cl for F on fluoride powders, which tests only an order. Over 14 cases, the path's highest point over the free reagent in r²SCAN+rVV10 put 16 of 22 like pairs (73%) in the measured order, where the mark was 75% and chance gives 50%. No other reagent or sort of surface was tested. Si(CH₃)₄, which doesn't react, lay above SiCl₄ on 5 of the 5 fluorides that have both values, where the mark was 5 of 6. No single step's measured barrier was found. RPBE has no dispersion term, so can put a state that dispersion binds, as it does a large adsorbed molecule, far too high. The methods' agreement is therefore also counted without it. A search with twice the effort and another seed led DFT to a highest saddle or a product over 0.1 eV lower in 8 of 28 repeated cases (by up to 1.19 eV), and to another sort of outcome in 3. On bare oxides alone, it found a lower one in 4 of 7. "], "members": [{"member": "AlF₃", "note": "F* + AlCl₂(CH₃) → Cl* + AlFCl(CH₃). Once the gas had left, the ligand moved to another atom. A first search with the ligand held on the reacting atom put it 0.7 eV higher in r²SCAN+rVV10. Its own record lists a doubt.", "r²SCAN+rVV10": 0.11, "HSE06-D3(BJ)": 0.08, "rev-vdW-DF2": 0.09, "RPBE": 0.19, "ωB97M-V": 0.07}, {"member": "GaF₃", "note": "F* + AlCl₂(CH₃) → Cl* + AlFCl(CH₃). Once the gas had left, the ligand moved to another atom. A first search with the ligand held on the reacting atom put it 0.2 eV higher in r²SCAN+rVV10. Its own record lists a doubt.", "r²SCAN+rVV10": -0.45, "HSE06-D3(BJ)": -0.48, "rev-vdW-DF2": -0.5, "RPBE": -0.35, "ωB97M-V": -0.5}], "agreement": {"margin": 0.03, "all methods but RPBE": {"on_each_member's_sign": {"agree": 2, "disagree": 0}, "on_each_pair's_order": {"agree": 1, "disagree": 0}}, "all methods": {"on_each_member's_sign": {"agree": 2, "disagree": 0}, "on_each_pair's_order": {"agree": 1, "disagree": 0}}, "HSE06-D3(BJ) against r²SCAN+rVV10": {"on_each_member's_sign": {"agree": 2, "disagree": 0}, "on_each_pair's_order": {"agree": 1, "disagree": 0}, "mean_difference": -0.03, "mean_absolute_difference_as_percent_of_the_mean_size": 10.7, "mean_absolute_difference_in_changes_between_members_as_percent_of_their_mean_size": 0.0}, "rev-vdW-DF2 against r²SCAN+rVV10": {"on_each_member's_sign": {"agree": 2, "disagree": 0}, "on_each_pair's_order": {"agree": 1, "disagree": 0}, "mean_difference": -0.035, "mean_absolute_difference_as_percent_of_the_mean_size": 12.5, "mean_absolute_difference_in_changes_between_members_as_percent_of_their_mean_size": 5.4}, "ωB97M-V against r²SCAN+rVV10": {"on_each_member's_sign": {"agree": 2, "disagree": 0}, "on_each_pair's_order": {"agree": 1, "disagree": 0}, "mean_difference": -0.045, "mean_absolute_difference_as_percent_of_the_mean_size": 16.1, "mean_absolute_difference_in_changes_between_members_as_percent_of_their_mean_size": 1.8}, "RPBE against r²SCAN+rVV10": {"on_each_member's_sign": {"agree": 2, "disagree": 0}, "on_each_pair's_order": {"agree": 1, "disagree": 0}, "mean_difference": 0.09, "mean_absolute_difference_as_percent_of_the_mean_size": 32.1, "mean_absolute_difference_in_changes_between_members_as_percent_of_their_mean_size": 3.6}}}]}